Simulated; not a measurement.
{"formula": "C12H14ClN5O4", "space_group": "P-1", "property": "refractive index and optical absorption", "method": {"name": "r²SCAN+rVV10 by independent particles, moved to HSE06's gap, without excitons, local fields, phonons or spin–orbit coupling", "program": "dft", "known_error": "In our tests on three crystals of molecules or rare-gas atoms the refractive index was 6 to 9% too high, partly because their relaxed cells are denser than the measured ones."}, "notes": ["Local fields, which are strong in a molecule or a molecular ion, would lower the index most along its bonds, and can halve the birefringence, though they hardly changed a carbonate's.", "The onsets rest on HSE06's gap, which is too narrow in such crystals, and leave out excitons, which lower a real edge and so take back much of that error, or reverse it. In our two tests, that gap lay 0.3 and 0.4 eV above the measured edge of absorption.", "Coordinates of k are in the reciprocal axes of the conventional cell.", "The remaining notes are on the crystal's structure and ground state.", "In a crystal of molecules, the gap in r²SCAN+rVV10 was typically 35 to 45% narrower than by G₀W₀ in our tests."], "caution": "Some of these results are doubtful; see the notes after them.", "values": {"refractive_index_at_long_wavelengths": 1.74, "electronic_permittivity": 3.03, "refractive_index_at_589_nm": 1.78, "refractive_index_at_589_nm_by_polarisation": {"at 44° from c": 1.55, "at 34° from b": 1.83, "at 38° from a": 1.94}, "birefringence_at_long_wavelengths": 0.337, "birefringence_at_589_nm": 0.389, "abbe_number": 23, "onset_of_direct_absorption_at_1_per_μm_eV": 3.93, "onset_above_band_gap_eV": 0.11, "onset_of_direct_absorption_at_10_per_μm_eV": 4.01, "direct_absorption_at_589_nm_per_μm": 0, "efficiency_of_an_ideal_solar_cell_0.5_μm_thick_by_direct_absorption_percent": 0.1}, "structure": {"cell": {"a": 5.128, "b": 10.78, "c": 12.704, "alpha": 73.11, "beta": 87.52, "gamma": 77.88}, "sites": [["C", "2i", -0.0121, 0.1479, 0.4143], ["C", "2i", 0.1298, 0.3885, 0.7408], ["C", "2i", 0.2195, 0.0273, 0.2996], ["C", "2i", 0.2371, 0.6398, 0.0297], ["C", "2i", 0.2363, 0.1497, 0.8607], ["C", "2i", 0.3407, 0.3729, 0.4872], ["C", "2i", 0.4044, 0.4729, 0.8027], ["C", "2i", 0.4307, 0.456, 0.1673], ["C", "2i", 0.4434, 0.3397, 0.8675], ["C", "2i", 0.4631, 0.7998, 0.3586], ["C", "2i", 0.4793, 0.9371, 0.284], ["C", "2i", 0.4846, 0.0562, 0.8377], ["H", "2i", -0.025, 0.3709, 0.6951], ["H", "2i", 0.0423, 0.7561, 0.6479], ["H", "2i", 0.0494, 0.7784, 0.8946], ["H", "2i", 0.0237, 0.158, 0.4947], ["H", "2i", 0.0496, 0.3748, 0.0685], ["H", "2i", 0.061, 0.1443, 0.8178], ["H", "2i", 0.1834, 0.8973, 0.5851], ["H", "2i", 0.1771, 0.3882, 0.4301], ["H", "2i", 0.198, 0.1234, 0.9488], ["H", "2i", 0.3057, 0.4474, 0.5315], ["H", "2i", 0.3392, 0.924, 0.1303], ["H", "2i", 0.3563, 0.0315, 0.6863], ["H", "2i", 0.4691, 0.9547, 0.8825], ["H", "2i", 0.471, 0.6261, 0.5559], ["O", "2i", 0.0262, 0.0598, 0.2386], ["O", "2i", 0.228, 0.0625, 0.3912], ["O", "2i", 0.2934, 0.7399, 0.3502], ["O", "2i", 0.3455, 0.2436, 0.5641], ["N", "2i", 0.0507, 0.689, 0.9492], ["N", "2i", 0.2072, 0.5009, 0.7239], ["N", "2i", 0.2564, 0.5093, 0.0859], ["N", "2i", 0.2648, 0.2872, 0.8257], ["N", "2i", 0.3832, 0.7209, 0.05], ["Cl", "2i", 0.4481, 0.2906, 0.2374]], "relaxed_in": "r²SCAN+rVV10", "starting_structure": "a measured one from the Crystallography Open Database"}, "ground_state": {"method": "r²SCAN+rVV10", "program": "dft", "energy_above_hull_meV_per_atom": 235, "magnetic_order": "none"}, "notes_on_the_results": {"notes": ["Every transition is moved up by 0.80 eV, which makes the least direct gap 3.93 eV, as in HSE06. The band gap in HSE06 is 3.82 eV, and without phonons nothing is absorbed between the two.", "The transition across r²SCAN+rVV10's least direct gap, at a point near k = (0.28, −0.03, 0.11), is weak: its Kane energy 2|p|²/m is 0.10 eV, as a mean over polarisations. The first transition at that point whose mean Kane energy is 1 eV or more lies 1.52 eV higher. But absorption is strong just above that gap, so the transition across the least direct gap doesn't describe the edge.", "Some polarisation reaches 1 per μm at 3.93 eV, but from 4.73 to 5.04 eV none does, and only at 5.42 eV do they all. The first polarisation lies at 34° from b and the last at 46° from c, 81° apart. In between, the strongest absorption falls back to 0.00 per μm, at 4.89 eV.", "Up to 11 eV, the mean ε₂, smoothed by 0.1 eV, has 7 peaks, of which the lowest in energy and the most prominent are 2.5 at 4.1 eV, 4.3 at 5.5 eV, 1.6 at 6.2 eV and 2.1 at 6.9 eV.", "A weaker band lies below the main absorption, and the onset at 1 per μm may be either's.", "The remaining notes are on the crystal's structure and ground state.", "Its volume ends 8% smaller than in the measured structure from which it began. The calculation leaves out thermal and zero-point expansion."]}, "run_times": {"this_property": ["HSE06 single point with band energies (72 atoms, 12 k-points, bands at 5 k-points): 45 s on 32 vCPUs (Intel Xeon).", "r²SCAN+rVV10 single point with independent-particle optics (72 atoms, 30 k-points, 283 bands, k·p interpolation between the k-points): 91 s on 16 vCPUs (Intel Xeon).", "r²SCAN+rVV10 single point with independent-particle optics (72 atoms, 30 k-points, 1 k-point for the optics, 98 empty bands): 57 s on 16 vCPUs (Intel Xeon).", "Together these used 63 vCPU-minutes."]}}